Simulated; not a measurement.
{"formula": "RbLi2(IO3)3", "space_group": "P2_1/c", "property": "effective masses", "method": {"name": "r²SCAN without spin–orbit coupling or phonons, as the bare bands' conductivity masses, averaged over each edge's carriers at 300 K", "program": "The DFT code and BoltzTraP2 26.3.1"}, "notes": ["A carrier's mass is the harmonic mean over directions.", "The distance to the next band is the least at one k-point, among the states within 0.1 eV of the edge.", "Spin–orbit coupling on its heavy atoms can change the masses markedly.", "Coordinates of k are in the reciprocal axes of the conventional cell.", "The remaining notes are on the crystal's structure and ground state.", "The gap in r²SCAN is typically 20 to 30% too narrow, by our tests."], "caution": "Some of these results are doubtful; see the notes after them.", "values": {"electron_mass_mₑ": 5.3, "electron_masses_by_direction_mₑ": {"along b": 3.8, "at 19° from [10−1]": 4.8, "along [101]": 10}, "electron_density_of_states_mass_mₑ": 8.4, "effective_density_of_conduction_states_at_300_K_per_cm3": 6.1e+20, "conduction_bottom_at": "near k = (0, 0.33, 0)", "distance_to_the_next_conduction_band_eV": 0.0, "hole_mass_mₑ": 6.1, "hole_masses_by_direction_mₑ": {"along a": 2.9, "along b": 8.7, "normal to the ab plane": 34}, "hole_density_of_states_mass_mₑ": 9.1, "effective_density_of_valence_states_at_300_K_per_cm3": 6.9e+20, "valence_top_at": "near k = (0.46, 0.3, −0.14)", "distance_to_the_next_valence_band_eV": 0.0}, "structure": {"cell": {"a": 8.342, "b": 11.11, "c": 11.289, "beta": 111.61}, "sites": [["Rb", "4e", 0.2099, 0.0433, 0.1604], ["Li", "4e", 0.1281, 0.2156, 0.8614], ["Li", "4e", 0.4843, 0.7113, 0.6501], ["I", "4e", 0.0887, 0.68, 0.9531], ["I", "4e", 0.2764, 0.5558, 0.3235], ["I", "4e", 0.4144, 0.1307, 0.5642], ["O", "4e", 0.0311, 0.7374, 0.3034], ["O", "4e", 0.0979, 0.2243, 0.5111], ["O", "4e", 0.1535, 0.5398, 0.1544], ["O", "4e", 0.1515, 0.0431, 0.8835], ["O", "4e", 0.2418, 0.7129, 0.5525], ["O", "4e", 0.3599, 0.2062, 0.4115], ["O", "4e", 0.3681, 0.58, 0.9123], ["O", "4e", 0.4563, 0.0413, 0.833], ["O", "4e", 0.4702, 0.2423, 0.1727]], "relaxed_in": "r²SCAN", "starting_structure": "a measured one from the Crystallography Open Database"}, "ground_state": {"method": "r²SCAN", "program": "dft", "energy_above_hull_meV_per_atom": 0, "magnetic_order": "none"}, "notes_on_the_results": {"on_the_method": {"known_error": "We have no test on bands as narrow as its electrons' and holes', whose masses depend strongly on the functional, and whose real carriers often hop as small polarons."}}, "run_times": {"this_property": ["r²SCAN single point with band energies, 6 runs (60 atoms, 12 k-points): from 10 s (bands at 2 k-points) to 6.6 min (bands at 252 k-points) on 16 vCPUs, summing to 17 min.", "BoltzTraP2, band interpolation and Boltzmann transport (60 atoms, 21 bands, 400 irreducible k-points): 5 s on 4 vCPUs (AMD EPYC).", "Together these used 4.6 vCPU-hours."]}}